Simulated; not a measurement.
{"formula": "C15H10N4", "space_group": "P-1", "property": "band gap", "method": {"name": "HSE06, without phonons or spin–orbit coupling, but for the values that name the coupling", "program": "dft", "known_error": ""}, "notes": ["HSE06's band edges were sought on its k-mesh, at points where the ground state's bands lie at or near their edges, and where its own levels pointed to a narrower gap. So a place that symmetry doesn't fix is usually taken from those bands, and is only rough.", "Coordinates of k are in the reciprocal axes of the conventional cell."], "caution": "The crystal's structure or ground state is in some doubt; see the notes after the results.", "structure": {"cell": {"a": 6.847, "b": 6.924, "c": 13.984, "alpha": 81.61, "beta": 90.38, "gamma": 71.29}, "sites": [["C", "2i", -0.0217, 0.2743, 0.0976], ["C", "2i", 0.0562, 0.1993, 0.7611], ["C", "2i", 0.0568, 0.7366, 0.9871], ["C", "2i", 0.0284, 0.2814, 0.1917], ["C", "2i", 0.0821, 0.2118, 0.8568], ["C", "2i", 0.0872, 0.7523, 0.0828], ["C", "2i", 0.0013, 0.7853, 0.4391], ["C", "2i", 0.1292, 0.6914, 0.7405], ["C", "2i", 0.142, 0.7773, 0.2805], ["C", "2i", 0.2284, 0.2619, 0.2261], ["C", "2i", 0.269, 0.2758, 0.3231], ["C", "2i", 0.284, 0.7342, 0.1232], ["C", "2i", 0.3107, 0.7462, 0.2189], ["C", "2i", 0.3882, 0.2279, 0.1614], ["C", "2i", 0.3736, 0.7477, 0.4188], ["H", "2i", 0.129, 0.0715, 0.578], ["H", "2i", -0.0539, 0.6554, 0.4336], ["H", "2i", 0.1888, 0.1693, 0.7171], ["H", "2i", 0.058, 0.7712, 0.5133], ["H", "2i", 0.2339, 0.1911, 0.8881], ["H", "2i", 0.4128, 0.7089, 0.0767], ["H", "2i", 0.3615, 0.7603, 0.4951], ["H", "2i", 0.4633, 0.7267, 0.2485], ["H", "2i", 0.5231, 0.4061, 0.5885], ["H", "2i", 0.4403, 0.863, 0.3854], ["N", "2i", 0.1687, 0.7837, 0.3753], ["N", "2i", 0.2534, 0.6718, 0.6837], ["N", "2i", 0.297, 0.2867, 0.4038], ["N", "2i", 0.4876, 0.8019, 0.8956]], "relaxed_in": "r²SCAN+rVV10", "starting_structure": "a measured one from the Crystallography Open Database"}, "values": {"band_gap_eV": 1.4, "gap_type": "indirect", "valence_top_at": "near k = (−0.21, 0.17, 0.57)", "conduction_bottom_at": "zone-boundary point k = (0.5, 0.5, 0)", "least_direct_gap_eV": 1.45, "least_direct_gap_at": "zone-boundary point k = (0, 0.5, 0.5)", "band_gap_with_spin_orbit_eV": 1.4}, "ground_state": {"method": "r²SCAN+rVV10", "program": "dft", "energy_above_hull_meV_per_atom": 367, "band_gap_eV": 0.99, "magnetic_order": "none"}, "notes_on_the_results": {"notes": ["Spin–orbit coupling doesn't change the gap in r²SCAN on this structure, and so is taken not to change HSE06's.", "The remaining notes are on the crystal's structure and ground state.", "The crystal's relaxation moved far from the starting structure.", "Its volume ends 7% smaller than in the measured structure from which it began. The calculation leaves out thermal and zero-point expansion."]}, "run_times": {"this_property": ["HSE06 single point with band energies (58 atoms, 18 k-points, bands at 10 k-points): 69 s on 32 vCPUs (Intel Xeon).", "r²SCAN single point, 2 runs (58 atoms): 8 s (18 k-points) and 49 s (72 k-points) on 16 vCPUs (Intel Xeon).", "r²SCAN single point with band energies, 3 runs (58 atoms, 40 k-points): from 26 s (bands at 132 k-points) to 47 s (bands at 90 k-points) on 16 vCPUs (Intel Xeon), summing to 1.9 min.", "r²SCAN+SOC single point with band energies (58 atoms, 24 k-points, with a search for the band edges over many further k-points): 31 s on 16 vCPUs (Intel Xeon).", "Together these used 91 vCPU-minutes.", "Of these, the runs added for a study of the band edges with spin–orbit coupling (methods run: r²SCAN, r²SCAN+SOC) used 54 vCPU-minutes.", "A calculation may also rest on runs that weren't added for it."]}}